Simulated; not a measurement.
{"formula": "C10H32CoN6O16S2", "space_group": "P-1", "property": "refractive index and optical absorption", "method": {"name": "r²SCAN+U+rVV10 by independent particles, moved to HSE06's gap, without excitons, local fields, phonons or spin–orbit coupling", "program": "dft", "known_error": "We have no test on magnets, and in our tests on 54 other crystals with direct gaps over 1.2 eV, it missed the refractive index measured below the gap by 3% on average."}, "notes": ["In a magnet one shift for all transitions is crude, and those within an ion's own shell, which colour many such crystals, are missing.", "The onsets share the error of HSE06's gap. In our tests on 44 magnetic insulators of 3d metals, HSE06 missed the measured gap, mostly an edge of absorption, by 0.7 eV on average, and was usually too wide.", "Coordinates of k are in the reciprocal axes of the conventional cell.", "The remaining notes are on the crystal's structure and ground state.", "In our tests on oxides, the gap in r²SCAN with a U missed measured ones by 0.5 eV on average, and was about as often too wide as too narrow.", "r²SCAN+U+rVV10 can choose the wrong magnetic order, or give one to a crystal that really has none."], "caution": "The crystal's structure or ground state is in some doubt; see the notes after the results.", "structure": {"cell": {"a": 6.376, "b": 7.64, "c": 12.722, "alpha": 81.19, "beta": 80.66, "gamma": 73.54}, "sites": [["N", "2i", 0.1336, 0.6968, 0.5309], ["N", "2i", 0.1505, 0.4046, 0.3651], ["N", "2i", 0.2259, 0.2066, 0.5185], ["H", "2i", 0.0409, 0.6995, 0.1365], ["H", "2i", 0.0427, 0.4785, 0.3126], ["H", "2i", 0.1097, 0.7289, 0.8792], ["H", "2i", 0.1462, 0.2247, 0.0968], ["H", "2i", 0.1278, 0.9743, 0.3011], ["H", "2i", 0.2414, 0.6218, 0.5853], ["H", "2i", 0.258, 0.7618, 0.1342], ["H", "2i", 0.2514, 0.8978, 0.7331], ["H", "2i", 0.3083, 0.4163, 0.3544], ["H", "2i", 0.3466, 0.4063, -0.0099], ["H", "2i", 0.3853, 0.7846, 0.4347], ["H", "2i", 0.3962, 0.0694, 0.7061], ["H", "2i", 0.385, 0.0879, 0.8892], ["H", "2i", 0.4326, 0.3846, 0.0997], ["H", "2i", 0.4388, 0.8821, 0.9435], ["H", "2i", 0.453, 0.9013, 0.6176], ["Co", "1a", 0, 0, 0], ["C", "2i", 0.0704, 0.8957, 0.3725], ["C", "2i", 0.083, 0.3049, 0.4514], ["C", "2i", 0.1532, 0.1044, 0.6034], ["C", "2i", 0.2109, 0.7936, 0.4431], ["C", "2i", 0.3215, 0.9849, 0.6698], ["O", "2i", 0.0225, 0.168, 0.1139], ["O", "2i", 0.14, 0.3978, 0.7759], ["O", "2i", 0.1463, 0.7582, 0.0905], ["O", "2i", 0.3204, 0.996, 0.934], ["O", "2i", 0.3522, 0.5438, 0.8593], ["O", "2i", 0.3619, 0.3258, 0.0577], ["O", "2i", 0.4316, 0.5123, 0.6686], ["O", "2i", 0.481, 0.7562, 0.1998], ["S", "2i", 0.3609, 0.424, 0.7756]], "relaxed_in": "r²SCAN+U+rVV10 (U = 2.3 eV on Co)", "starting_structure": "a measured one from the Crystallography Open Database"}, "values": {"refractive_index_at_long_wavelengths": 1.62, "electronic_permittivity": 2.63, "refractive_index_at_589_nm": 1.65, "refractive_index_at_589_nm_by_polarisation": {"at 35° from b": 1.51, "at 7° from a": 1.7, "at 40° from c": 1.73}, "birefringence_at_long_wavelengths": 0.205, "birefringence_at_589_nm": 0.224, "abbe_number": 33, "onset_of_direct_absorption_at_1_per_μm_eV": 4.31, "onset_above_band_gap_eV": 0.74, "onset_of_direct_absorption_at_10_per_μm_eV": 4.38, "direct_absorption_at_589_nm_per_μm": 0, "efficiency_of_an_ideal_solar_cell_0.5_μm_thick_by_direct_absorption_percent": 0.0}, "ground_state": {"method": "r²SCAN+U+rVV10", "program": "dft", "energy_above_hull_meV_per_atom": 99, "magnetic_order": "ferromagnetic", "kind_of_order_is_decided_in_this_method": false}, "notes_on_the_results": {"notes": ["Every transition is moved up by 0.90 eV, which makes the least direct gap 3.57 eV, as in HSE06. That is also its band gap.", "The transition across r²SCAN+U+rVV10's least direct gap, at the zone-boundary point k = (0.5, 0, 0.5), is forbidden or nearly so: its Kane energy 2|p|²/m is under 0.01 eV. The first transition at that point whose mean Kane energy is 1 eV or more lies 2.20 eV higher.", "Direct absorption that is under 1 per μm, but can still matter in a thick piece, begins at the least direct gap of 3.57 eV.", "Some polarisation reaches 1 per μm at 4.30 eV, and at 4.88 eV all of them do, a spread of 0.58 eV. The first polarisation lies at 4° from a and the last at 32° from b, 79° apart.", "Up to 11 eV, the mean ε₂, smoothed by 0.1 eV, has peaks of 0.82 at 4.7 eV, 3.0 at 5.9 eV and 0.78 at 7.9 eV.", "The remaining notes are on the crystal's structure and ground state.", "The magnetic order is undecided, since the lowest states are too close to rank with confidence."]}, "run_times": {"this_property": ["HSE06 single point with band energies (67 atoms, 18 k-points, bands at 7 k-points, spin-polarised): 2.7 min on 32 vCPUs (Intel Xeon).", "r²SCAN+U+rVV10 single point with independent-particle optics (67 atoms, 80 k-points, 40-point k-mesh for the optics, 270 bands, k·p interpolation between the k-points, spin-polarised): 6.9 min on 16 vCPUs (Intel Xeon).", "r²SCAN+U+rVV10 single point with independent-particle optics (67 atoms, 80 k-points, 1 k-point for the optics, 96 empty bands, spin-polarised): 4.3 min on 16 vCPUs (Intel Xeon).", "Together these used 4.4 vCPU-hours."]}}